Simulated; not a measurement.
{"formula": "Mg2CrH6", "space_group": "Fm-3m", "property": "orbital make-up of the electronic states", "method": {"name": "r²SCAN, with Löwdin's projections of the states", "program": "our DFT code", "known_error": "In our tests on 61 crystals, our DFT code and VASP agreed within 0.05 eV on a centre and 1 point on a share nine times in ten, but another choice of orbitals often changes a share by 10 to 60% of itself, and typically moves a centre by 0.1 eV, or by 0.3 for an early metal's d and 0.7 for a metal's p."}, "notes": ["Our DFT code projects the states on free atoms' orbitals, made orthogonal by Löwdin's method, and our own script averages over energy, so counts and shares are approximate.", "A shell's centre is the mean energy of the middle 80% of its filled states, over all its element's atoms, and its marks are the means around their 10% and 90% points. Its count includes its share of the bonds, so a formally empty shell has one too.", "Energies are from the Fermi level, and states are counted down to −12 eV, or −17 for Cr 3d. A shell may have gaps between its marks, so its centre is a mean and needn't be a level. Weight in a distant band can pull a mark far out, and the centre too.", "Densities of states are of both spins, and are converged to about 5%, except beside narrow peaks and in dips. Those at the Fermi level are averaged over about 0.1 eV, so beside a steep edge they take in its tail.", "The rest of the states lies in shells that aren't named, such as most elements' outer s, or in no orbital, as between the atoms. Most metals' empty p shells aren't projected on, so their neighbours' counts and shares take in part of that weight.", "The remaining notes are on the crystal's structure and ground state.", "r²SCAN can give a metal moments that are too large, or that the real one lacks, and can choose the wrong order."], "values": {"filled_shells": {"Cr 3d": {"electrons_per_atom": 5.5, "centre_eV": -2.86, "lower_mark_eV": -5.2, "upper_mark_eV": -1.0}, "H 1s": {"electrons_per_atom": 1.4, "centre_eV": -5.09, "lower_mark_eV": -8.1, "upper_mark_eV": -3.2}}, "states_at_the_fermi_level_per_eV_per_atom": 0.18, "mean_states_per_eV_per_atom_in_ranges_from_the_fermi_level": {"−1.5 to 0 eV": 0.073, "−0.3 to 0 eV": 0.15, "0 to 0.3 eV": 0.18, "0 to 1.5 eV": 0.15}, "shares_at_the_fermi_level_percent": {"Cr 3d": 76, "H 1s": 7, "the rest": 17}, "states_at_the_fermi_level_per_eV_per_atom_of_its_element": {"Cr 3d": 1.23, "H 1s": 0.018}}, "structure": {"cell": {"a": 6.611}, "sites": [["Mg", "8c", 0.25, 0.25, 0.25], ["Cr", "4a", 0, 0, 0], ["H", "24e", 0.2512, 0, 0]], "relaxed_in": "r²SCAN", "starting_structure": "a calculated one from the Alexandria database"}, "ground_state": {"method": "r²SCAN", "program": "our DFT code", "energy_above_hull_meV_per_atom": 55, "magnetic_order": "ferromagnetic"}, "notes_on_the_results": {"notes": ["Within 1.5 eV of the Fermi level the density of states, per eV and atom and averaged over about 0.1 eV, is highest (0.28) at +0.35 eV. It stays above half of that from −0.18 to +1.03 eV. Unaveraged, it is under 0.002, as in a gap or a very light band, from about +1.09 to +1.34 eV."]}, "run_times": {"this_property": ["Our DFT code, r²SCAN single point with density of states (9 atoms, 9×9×9 k-mesh, 17×17×17 k-mesh for the density of states, spin-polarised): 5 s on 16 vCPUs (AMD EPYC)."]}}